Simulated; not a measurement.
{"series": "direct exchange between the top two layers, as the strain changes (dopant: Sn; crystal: Si; face: (001)-2×1; cover: none)", "what_changes": "the strain", "about": "These values are gathered from the members' own records, and the series may have further members that aren't given here. A pair of members is compared in the methods that have both. The methods disagree on it if two put it in opposite orders, each by more than any stated margin, and it's otherwise too close to tell if one is within that margin. Signs are counted likewise. A percentage is null where the mean size is within the margin. Agreement between methods doesn't show that they're right.", "quantities": [{"quantity": "the barrier from the lowest earlier minimum on the surface to the saddle, in eV", "methods_and_checks": ["Plane-wave PAW DFT on slabs in the DFT code, with no zero-point terms. A learned potential proposed the structures, r²SCAN+rVV10 converged them, and any other method is a single point on those. This sort of step hasn't been checked against measurements. Where 17 of our saddles' energies from the gas were set against experiments, mostly for small molecules on silicon and metals, r²SCAN+rVV10 was off by 0.38 eV on average (70% of their mean size), and too low in 16. On the same structures the error was 0.30 eV (55%) in rev-vdW-DF2, 0.28 eV (51%) in RPBE. RPBE has no dispersion term, so can put a state that dispersion binds, as it does a large adsorbed molecule, far too high. The methods' agreement is therefore also counted without it."], "members": [{"member": "strained by −3.0% in its plane", "r²SCAN+rVV10": 0.93, "HSE06-D3(BJ)": 1.04, "rev-vdW-DF2": 0.82, "RPBE": 0.91}, {"member": "strained by −1.5% in its plane", "note": "Its own record lists a doubt. In one of its states a bare dimer is flat, and the methods disagree on what that costs.", "r²SCAN+rVV10": 0.93, "HSE06-D3(BJ)": 1.04, "rev-vdW-DF2": 0.88, "RPBE": 0.95}, {"member": "none", "note": "Its own record lists a doubt. In one of its states a bare dimer is flat, and the methods disagree on what that costs.", "r²SCAN+rVV10": 1.12, "HSE06-D3(BJ)": 1.17, "rev-vdW-DF2": 0.85, "RPBE": 0.88}, {"member": "strained by +1.5% in its plane", "note": "Its own record lists a doubt. In one of its states a bare dimer is flat, and the methods disagree on what that costs.", "r²SCAN+rVV10": 1.29, "HSE06-D3(BJ)": 1.34, "rev-vdW-DF2": 0.99, "RPBE": 1.01}, {"member": "strained by +3.0% in its plane", "note": "Its own record lists a doubt.", "r²SCAN+rVV10": 1.42, "HSE06-D3(BJ)": 1.48, "rev-vdW-DF2": 1.13, "RPBE": 1.15}], "agreement": {"margin": 0.03, "all methods but RPBE": {"on_each_member's_sign": {"agree": 5, "disagree": 0}, "on_each_pair's_order": {"agree": 7, "disagree": 0, "too_close_to_tell": 3}}, "all methods": {"on_each_member's_sign": {"agree": 5, "disagree": 0}, "on_each_pair's_order": {"agree": 7, "disagree": 1, "too_close_to_tell": 2}}, "HSE06-D3(BJ) against r²SCAN+rVV10": {"on_each_member's_sign": {"agree": 5, "disagree": 0}, "on_each_pair's_order": {"agree": 9, "disagree": 0, "too_close_to_tell": 1}, "mean_difference": 0.076, "mean_absolute_difference_as_percent_of_the_mean_size": 6.7, "mean_absolute_difference_in_changes_between_members_as_percent_of_their_mean_size": 13.4}, "rev-vdW-DF2 against r²SCAN+rVV10": {"on_each_member's_sign": {"agree": 5, "disagree": 0}, "on_each_pair's_order": {"agree": 7, "disagree": 0, "too_close_to_tell": 3}, "mean_difference": -0.204, "mean_absolute_difference_as_percent_of_the_mean_size": 17.9, "mean_absolute_difference_in_changes_between_members_as_percent_of_their_mean_size": 50.7}, "RPBE against r²SCAN+rVV10": {"on_each_member's_sign": {"agree": 5, "disagree": 0}, "on_each_pair's_order": {"agree": 7, "disagree": 1, "too_close_to_tell": 2}, "mean_difference": -0.158, "mean_absolute_difference_as_percent_of_the_mean_size": 14.6, "mean_absolute_difference_in_changes_between_members_as_percent_of_their_mean_size": 63.4}}}, {"quantity": "the largest rise on the whole way from the reactants to the products, any desorption included, in eV", "methods_and_checks": ["Plane-wave PAW DFT on slabs in the DFT code, with no zero-point terms. A learned potential proposed the structures, r²SCAN+rVV10 converged them, and any other method is a single point on those. This sort of step hasn't been checked against measurements. Where 17 of our saddles' energies from the gas were set against experiments, mostly for small molecules on silicon and metals, r²SCAN+rVV10 was off by 0.38 eV on average (70% of their mean size), and too low in 16. On the same structures the error was 0.30 eV (55%) in rev-vdW-DF2, 0.28 eV (51%) in RPBE. RPBE has no dispersion term, so can put a state that dispersion binds, as it does a large adsorbed molecule, far too high. The methods' agreement is therefore also counted without it."], "members": [{"member": "strained by −3.0% in its plane", "r²SCAN+rVV10": 0.93, "HSE06-D3(BJ)": 1.04, "rev-vdW-DF2": 0.82, "RPBE": 0.91}, {"member": "strained by −1.5% in its plane", "note": "Its own record lists a doubt. In one of its states a bare dimer is flat, and the methods disagree on what that costs.", "r²SCAN+rVV10": 0.93, "HSE06-D3(BJ)": 1.04, "rev-vdW-DF2": 0.88, "RPBE": 0.95}, {"member": "none", "note": "Its own record lists a doubt. In one of its states a bare dimer is flat, and the methods disagree on what that costs.", "r²SCAN+rVV10": 1.12, "HSE06-D3(BJ)": 1.17, "rev-vdW-DF2": 0.85, "RPBE": 0.88}, {"member": "strained by +1.5% in its plane", "note": "Its own record lists a doubt. In one of its states a bare dimer is flat, and the methods disagree on what that costs.", "r²SCAN+rVV10": 1.29, "HSE06-D3(BJ)": 1.34, "rev-vdW-DF2": 0.99, "RPBE": 1.01}, {"member": "strained by +3.0% in its plane", "note": "Its own record lists a doubt.", "r²SCAN+rVV10": 1.42, "HSE06-D3(BJ)": 1.48, "rev-vdW-DF2": 1.13, "RPBE": 1.15}], "agreement": {"margin": 0.03, "all methods but RPBE": {"on_each_member's_sign": {"agree": 5, "disagree": 0}, "on_each_pair's_order": {"agree": 7, "disagree": 0, "too_close_to_tell": 3}}, "all methods": {"on_each_member's_sign": {"agree": 5, "disagree": 0}, "on_each_pair's_order": {"agree": 7, "disagree": 1, "too_close_to_tell": 2}}, "HSE06-D3(BJ) against r²SCAN+rVV10": {"on_each_member's_sign": {"agree": 5, "disagree": 0}, "on_each_pair's_order": {"agree": 9, "disagree": 0, "too_close_to_tell": 1}, "mean_difference": 0.076, "mean_absolute_difference_as_percent_of_the_mean_size": 6.7, "mean_absolute_difference_in_changes_between_members_as_percent_of_their_mean_size": 13.4}, "rev-vdW-DF2 against r²SCAN+rVV10": {"on_each_member's_sign": {"agree": 5, "disagree": 0}, "on_each_pair's_order": {"agree": 7, "disagree": 0, "too_close_to_tell": 3}, "mean_difference": -0.204, "mean_absolute_difference_as_percent_of_the_mean_size": 17.9, "mean_absolute_difference_in_changes_between_members_as_percent_of_their_mean_size": 50.7}, "RPBE against r²SCAN+rVV10": {"on_each_member's_sign": {"agree": 5, "disagree": 0}, "on_each_pair's_order": {"agree": 7, "disagree": 1, "too_close_to_tell": 2}, "mean_difference": -0.158, "mean_absolute_difference_as_percent_of_the_mean_size": 14.6, "mean_absolute_difference_in_changes_between_members_as_percent_of_their_mean_size": 63.4}}}, {"quantity": "the reaction energy, in eV", "methods_and_checks": ["Plane-wave PAW DFT on slabs in the DFT code, with no zero-point terms. A learned potential proposed the structures, r²SCAN+rVV10 converged them, and any other method is a single point on those. This sort of step hasn't been checked against measurements. Where 17 of our saddles' energies from the gas were set against experiments, mostly for small molecules on silicon and metals, r²SCAN+rVV10 was off by 0.38 eV on average (70% of their mean size), and too low in 16. On the same structures the error was 0.30 eV (55%) in rev-vdW-DF2, 0.28 eV (51%) in RPBE. RPBE has no dispersion term, so can put a state that dispersion binds, as it does a large adsorbed molecule, far too high. The methods' agreement is therefore also counted without it."], "members": [{"member": "strained by −3.0% in its plane", "r²SCAN+rVV10": -0.83, "HSE06-D3(BJ)": -0.84, "rev-vdW-DF2": -0.87, "RPBE": -0.89}, {"member": "strained by −1.5% in its plane", "note": "Its own record lists a doubt. In one of its states a bare dimer is flat, and the methods disagree on what that costs.", "r²SCAN+rVV10": -0.77, "HSE06-D3(BJ)": -0.75, "rev-vdW-DF2": -0.81, "RPBE": -0.84}, {"member": "none", "note": "Its own record lists a doubt. In one of its states a bare dimer is flat, and the methods disagree on what that costs.", "r²SCAN+rVV10": -0.7, "HSE06-D3(BJ)": -0.67, "rev-vdW-DF2": -0.75, "RPBE": -0.78}, {"member": "strained by +1.5% in its plane", "note": "Its own record lists a doubt. In one of its states a bare dimer is flat, and the methods disagree on what that costs.", "r²SCAN+rVV10": -0.63, "HSE06-D3(BJ)": -0.59, "rev-vdW-DF2": -0.69, "RPBE": -0.72}, {"member": "strained by +3.0% in its plane", "note": "Its own record lists a doubt.", "r²SCAN+rVV10": -0.55, "HSE06-D3(BJ)": -0.51, "rev-vdW-DF2": -0.61, "RPBE": -0.64}], "agreement": {"margin": 0.03, "all methods but RPBE": {"on_each_member's_sign": {"agree": 5, "disagree": 0}, "on_each_pair's_order": {"agree": 10, "disagree": 0}}, "all methods": {"on_each_member's_sign": {"agree": 5, "disagree": 0}, "on_each_pair's_order": {"agree": 10, "disagree": 0}}, "HSE06-D3(BJ) against r²SCAN+rVV10": {"on_each_member's_sign": {"agree": 5, "disagree": 0}, "on_each_pair's_order": {"agree": 10, "disagree": 0}, "mean_difference": 0.024, "mean_absolute_difference_as_percent_of_the_mean_size": 4.0, "mean_absolute_difference_in_changes_between_members_as_percent_of_their_mean_size": 17.1}, "rev-vdW-DF2 against r²SCAN+rVV10": {"on_each_member's_sign": {"agree": 5, "disagree": 0}, "on_each_pair's_order": {"agree": 10, "disagree": 0}, "mean_difference": -0.05, "mean_absolute_difference_as_percent_of_the_mean_size": 7.2, "mean_absolute_difference_in_changes_between_members_as_percent_of_their_mean_size": 8.6}, "RPBE against r²SCAN+rVV10": {"on_each_member's_sign": {"agree": 5, "disagree": 0}, "on_each_pair's_order": {"agree": 10, "disagree": 0}, "mean_difference": -0.078, "mean_absolute_difference_as_percent_of_the_mean_size": 11.2, "mean_absolute_difference_in_changes_between_members_as_percent_of_their_mean_size": 11.4}}}]}